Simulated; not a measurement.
{"formula": "C13H19AlCl2N2", "space_group": "C2/c", "property": "band gap", "method": {"name": "HSE06, without phonons or spin–orbit coupling, but for the values that name the coupling", "program": "dft", "known_error": "In our tests on crystals of molecules or rare-gas atoms, HSE06's gap was 2 to 4.6 eV narrower than our G₀W₀'s and 3.8 narrower than one measured band gap, though 0.3 above one edge of absorption."}, "notes": ["HSE06's band edges were sought on its k-mesh, at points where the ground state's bands lie at or near their edges, and where its own levels pointed to a narrower gap. So a place that symmetry doesn't fix is usually taken from those bands, and is only rough.", "Coordinates of k are in the reciprocal axes of the conventional cell."], "values": {"band_gap_eV": 4.66, "gap_type": "direct", "valence_top_at": "near k = (0, 0.46, 0)", "conduction_bottom_at": "near k = (0, 0.46, 0)", "least_direct_gap_eV": 4.66, "band_gap_with_spin_orbit_eV": 4.66}, "structure": {"cell": {"a": 13.049, "b": 10.959, "c": 11.649, "beta": 113.5}, "sites": [["N", "8f", 0.067, 0.0102, 0.2148], ["H", "4e", 0, 0.5656, 0.25], ["H", "8f", 0.0425, 0.4532, 0.4475], ["H", "8f", 0.0398, 0.2275, 0.4476], ["H", "8f", 0.1209, 0.0351, 0.5226], ["H", "8f", 0.1485, 0.146, 0.1577], ["H", "8f", 0.1621, 0.3983, 0.6835], ["H", "8f", 0.2133, 0.1209, 0.6526], ["H", "8f", 0.2149, 0.4762, 0.1276], ["H", "8f", 0.2436, 0.1268, 0.3896], ["H", "8f", 0.2638, 0.0051, 0.0957], ["Al", "4e", 0, 0.8705, 0.25], ["C", "4e", 0, 0.0793, 0.25], ["C", "4e", 0, 0.2136, 0.25], ["C", "4e", 0, 0.4669, 0.25], ["C", "8f", 0.0225, 0.2771, 0.3614], ["C", "8f", 0.0232, 0.4037, 0.3609], ["C", "8f", 0.1665, 0.0554, 0.2004], ["C", "8f", 0.1926, 0.0292, 0.6124], ["C", "8f", 0.2358, 0.4342, 0.6724], ["Cl", "8f", 0.1011, 0.2392, 0.9038]], "relaxed_in": "r²SCAN+rVV10", "starting_structure": "a measured one from the Crystallography Open Database"}, "ground_state": {"method": "r²SCAN+rVV10", "program": "dft", "energy_above_hull_meV_per_atom": 137, "band_gap_eV": 3.72, "magnetic_order": "none"}, "notes_on_the_results": {"notes": ["The valence bands are as high at Γ, to within 0.01 eV.", "The conduction bands are as low at the zone-boundary point k = (0.5, 0.5, −0.5), to within 0.01 eV.", "Spin–orbit coupling doesn't change the gap in r²SCAN on this structure, and so is taken not to change HSE06's.", "The remaining notes are on the crystal's structure and ground state.", "Its volume ends 6% smaller than in the measured structure from which it began. The calculation leaves out thermal and zero-point expansion."]}, "run_times": {"this_property": ["HSE06 single point with band energies (74 atoms, 9 k-points, bands at 6 k-points): 36 s on 16 vCPUs (AMD EPYC).", "r²SCAN single point, 2 runs (74 atoms): 17 s (16 k-points) and 34 s (60 k-points) on 16 vCPUs (Intel Xeon).", "r²SCAN single point with band energies, 2 runs (74 atoms, 16 k-points): 18 s (bands at 38 k-points) and 61 s (bands at 58 k-points) on 16 vCPUs.", "r²SCAN+SOC single point with band energies (74 atoms, 16 k-points, with a search for the band edges over many further k-points): 27 s on 16 vCPUs (AMD EPYC).", "Together these used 51 vCPU-minutes.", "Of these, the runs added for a study of the band edges with spin–orbit coupling (methods run: r²SCAN, r²SCAN+SOC) used 42 vCPU-minutes.", "A calculation may also rest on runs that weren't added for it."]}}